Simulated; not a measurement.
{"formula": "Sr6Ni5O15", "space_group": "R32", "property": "orbital make-up of the electronic states", "method": {"name": "r²SCAN+U (U = 2.4 eV on Ni), with Löwdin's projections of the states", "program": "our DFT code", "known_error": "In our tests on eleven compounds of Cr to Ni, VASP's U, which acts on other orbitals than our DFT code's, gave the d states 1 to 9 points more of the valence edge, in one made the lowest empty state another band's, and moved the d states' centre up by up to 0.4 eV and the anion's p down by up to 0.6 in the five where those were compared, while another choice of orbitals often changes a share by 10 to 60% of itself."}, "notes": ["Our DFT code projects the states on free atoms' orbitals, made orthogonal by Löwdin's method, and our own script averages over energy, so counts and shares are approximate.", "A shell's centre is the mean energy of the middle 80% of its filled states, over all its element's atoms, and its marks are the means around their 10% and 90% points. Its count includes its share of the bonds, so a formally empty shell has one too.", "What a shell has below the lowest energy that is counted, as in the 2s bands of N, O and F, is left out, so its count can be short.", "Energies are from the valence-band top, and states are counted down to −12 eV. A shell may have gaps between its marks, so its centre is a mean and needn't be a level. Weight in a distant band can pull a mark far out, and the centre too.", "The U lowers the filled states of the shell that it acts on and raises the empty ones, so these figures depend on its size.", "The shares of the highest filled and the lowest empty state are means over any states that are degenerate with them. Those within 0.3 eV can differ, since a flatter band nearby can outweigh that state.", "The rest of the states lies in shells that aren't named, such as most elements' outer s, or in no orbital, as between the atoms. Most metals' empty p shells aren't projected on, so their neighbours' counts and shares take in part of that weight.", "The empty d shell of Sr is projected on for the shares, and not for the counts.", "The d shell of Sr is wide enough to take in part of the neighbours' states, so its weight in the filled states can be too high.", "The remaining notes are on the crystal's structure and ground state.", "In our tests on oxides of divalent Mn or Ni, the gap in r²SCAN with a U was mostly too narrow, by up to 1.8 eV.", "r²SCAN+U can choose the wrong magnetic order, or give one to a crystal that really has none."], "caution": "The crystal's structure or ground state is in some doubt; see the notes after the results.", "values": {"filled_shells": {"Ni 3d": {"electrons_per_atom": 8.0, "centre_eV": -3.98, "lower_mark_eV": -6.0, "upper_mark_eV": -1.4}, "O 2p": {"electrons_per_atom": 5.1, "centre_eV": -2.76, "lower_mark_eV": -5.4, "upper_mark_eV": -0.8}}, "shares_within_0.3_eV_of_the_valence_band_top_percent": {"O 2p": 68, "Ni 3d": 28, "Sr 4d": 2, "the rest": 2}, "shares_within_0.3_eV_of_the_conduction_band_bottom_percent": {"O 2p": 47, "Ni 3d": 46, "Sr 4d": 3, "the rest": 4}, "shares_of_the_highest_filled_state_percent": {"O 2p": 78, "Ni 3d": 19, "Sr 4d": 1, "the rest": 1}, "shares_of_the_lowest_empty_state_percent": {"Ni 3d": 46, "O 2p": 44, "Sr 4d": 6, "the rest": 3}, "other_spins_edge_below_the_valence_band_top_eV": 0.1, "other_spins_edge_above_the_conduction_band_bottom_eV": 0.01, "top_and_bottom_have_opposite_spins": false}, "structure": {"cell": {"a": 9.435, "c": 12.535}, "sites": [["Sr", "9d", 0.3534, 0, 0], ["Sr", "9e", 0.6648, 0, 0.5], ["Ni", "3a", 0, 0, 0], ["Ni", "6c", 0, 0, 0.2091], ["Ni", "6c", 0, 0, 0.4046], ["O", "9e", 0.1507, 0, 0.5], ["O", "18f", 0.0101, 0.8508, 0.6872], ["O", "18f", 0.0193, 0.1643, 0.1232]], "relaxed_in": "r²SCAN+U (U = 2.4 eV on Ni)", "starting_structure": "a guess, made by putting other elements into another crystal's structure, and relaxing or resizing it with learned potentials"}, "ground_state": {"method": "r²SCAN+U", "program": "our DFT code", "energy_above_hull_meV_per_atom": 9, "magnetic_order": "ferromagnetic", "kind_of_order_is_decided_in_this_method": false}, "notes_on_the_results": {"notes": ["The remaining notes are on the crystal's structure and ground state.", "The magnetic order is undecided, since the lowest states are too close to rank with confidence.", "The gap depends on the order: in r²SCAN+U and on the same k-points, another state, with opposed spins and no net moment, has a gap that is 0.07 eV wider."]}, "run_times": {"this_property": ["Our DFT code, r²SCAN+U single point with density of states, 2 runs (26 atoms, 4×4×4 k-mesh, 8×8×8 k-mesh for the density of states, spin-polarised): 1.9 min each on 16 vCPUs (AMD EPYC).", "Of these, the runs added for the analysis of the shells (methods run: r²SCAN+U) used 30 vCPU-minutes.", "Of these, the runs added for the analysis of the band edges (methods run: r²SCAN+U) used 31 vCPU-minutes.", "A calculation may also rest on runs that weren't added for it."]}}